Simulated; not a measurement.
{"formula": "Y5AuZn2", "space_group": "I4/mcm", "property": "relaxed structure and formation energy", "method": {"name": "r²SCAN", "program": "our DFT code", "known_error": "On alloys and other crystals with few anions or none in our tests, it missed measured formation enthalpies by 0.05 eV per atom and volumes by 1.5% on average. Its competing phases and elements may have used any of our builds. Put on one zero, their energies agreed within 0.13 meV per atom in nine of ten, but about one magnetic run in fifty ended in another state."}, "notes": ["A learned potential took the relaxation's first steps, and DFT finished it. No distortion of lower symmetry was looked for, except any that an order of spins or orbitals brings, so the crystal may be unstable against one.", "The values with spin–orbit coupling rest on a further run, with no atom moved. All the others leave it out. In our tests on six compounds, our DFT code and VASP differed by 0.01 eV per atom on average in the coupling's effect on the formation energy.", "The hull is built from a list of measured and predicted phases of these elements, in the same method. Most of those were relaxed by a learned potential and then loosely by DFT, which in a few left the potential's cell as it was.", "In our tests the cohesive energies of 22 transition metals missed by 0.4 eV per atom on average, and a compound carries its elements' errors in proportion.", "The states at the Fermi level are averaged over about 0.1 eV.", "A label such as Y1 counts that element's sites, in the structure's order.", "The formation energy is relative to hcp Y (ferromagnetic in r²SCAN, unlike the real metal; the moments lower that metal by about 40 meV per Y atom), fcc Au and hcp Zn.", "Our list of phases has no other structure of this formula, so none was compared."], "structure": {"cell": {"a": 7.31, "c": 15.337}, "sites": [["Y", "4c", 0, 0, 0], ["Y", "16l", 0.171, 0.671, 0.1505], ["Au", "4a", 0, 0, 0.25], ["Zn", "8h", 0.3798, 0.8798, 0]], "relaxed_in": "r²SCAN", "before_relaxation": {"source": "a calculated one from the Alexandria database", "space_group": "I4/mcm", "cell": {"a": 7.325, "c": 15.412}, "sites": [["Y", "4c", 0, 0, 0], ["Y", "16l", 0.1705, 0.6705, 0.1509], ["Au", "4a", 0, 0, 0.25], ["Zn", "8h", 0.3786, 0.8786, 0]]}}, "values": {"formation_energy_eV_per_atom": -0.418, "energy_above_hull_meV_per_atom": 47, "cohesive_energy_eV_per_atom": 3.79, "band_gap_eV": 0.0, "states_at_fermi_level_per_eV_per_atom": 0.97, "unenhanced_sommerfeld_coefficient_mJ_per_K2_per_mol_of_atoms": 2.29, "density_g_per_cm3": 6.26, "volume_Å3_per_atom": 25.61, "magnetic_order": "none", "formation_energy_with_spin_orbit_eV_per_atom": -0.431, "band_gap_with_spin_orbit_eV": 0.0, "states_at_fermi_level_with_spin_orbit_per_eV_per_atom": 0.99, "dimensions_of_bonding": 3, "is_polar": false, "nearest_neighbours_Å": {"Zn–Zn": 2.48, "Y–Zn": 2.91, "Y–Au": 3.11}, "neighbours": {"Y1": "4 Zn at 2.91 Å, 8 Y at 3.56 Å and 2 Au at 3.83 Å", "Y2": "2 Au at 3.11 Å, 3 Zn at 3.16 Å and 10 Y at 3.46 to 3.94 Å", "Au": "10 Y (8 at 3.11 and 2 at 3.83 Å)", "Zn": "1 Zn at 2.48 Å and 8 Y (2 at 2.91 and 6 at 3.16 Å)"}, "lowest_mixture_of_other_formulas": [{"formula": "Y2Au", "space_group": "Pnma", "share_of_atoms": 0.375, "formation_energy_eV_per_atom": -0.709, "structure_is_from": "the Materials Project"}, {"formula": "Y2Zn", "space_group": "Pnma", "share_of_atoms": 0.375, "formation_energy_eV_per_atom": -0.273, "structure_is_from": "OQMD"}, {"formula": "YZn", "space_group": "Pm-3m", "share_of_atoms": 0.25, "formation_energy_eV_per_atom": -0.385, "structure_is_from": "the Materials Project"}], "energy_above_that_mixture_meV_per_atom": 47}, "notes_on_the_results": {"notes": ["No lower state came from starting with parallel or opposed spins."]}, "run_times": {"relaxation_and_ground_state": ["The learned potential PET-MAD, first guess at the structure, which DFT may not use (16 atoms): 11 s on 4 vCPUs (AMD EPYC).", "Our DFT code, r²SCAN single point, 9 runs (16 atoms): from 11 s (75 k-points, light settings) to 38 s (75 k-points, spin-polarised, light settings) on 4 vCPUs, summing to 3.6 min.", "Our DFT code, r²SCAN single point, 8 runs: from 8 s (16 atoms, 245 k-points) to 35 s (32 atoms, 64 k-points, spin-polarised, light settings) on 16 vCPUs, summing to 2.2 min.", "Our DFT code, r²SCAN relaxation (16 atoms, 5×5×5 k-mesh, 4 steps): 12 s on 16 vCPUs (AMD EPYC).", "Our DFT code, r²SCAN single point with band energies (16 atoms, 147 k-points, bands at 70 k-points): 22 s on 16 vCPUs (Intel Xeon).", "Our DFT code, r²SCAN single point with density of states (16 atoms, 75 k-points, 600-point k-mesh for the density of states): 11 s on 16 vCPUs (AMD EPYC).", "Our DFT code, r²SCAN+SOC single point with density of states (16 atoms, 75 k-points, 600-point k-mesh for the density of states): 38 s on 16 vCPUs (AMD EPYC).", "Together these used 73 vCPU-minutes."]}}